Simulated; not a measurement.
{"title": "A matched pair for the selective deposition of Ru: Ru(EtCp)₂, with BuPO₃H₂ as the inhibitor, on TaN(100) and on SiOCH", "precursor": "Ru(EtCp)₂ [bis(ethylcyclopentadienyl)ruthenium]", "inhibitor": "BuPO₃H₂ [butylphosphonic acid]", "co-reactant": "H₂ [hydrogen]", "series": ["Selective deposition: Ru(EtCp)₂ [bis(ethylcyclopentadienyl)ruthenium], after BuPO₃H₂ [butylphosphonic acid], on two surfaces. The first is each member in turn, and the second is methylated amorphous SiO₂ (a model of SiOCH), with 2.8 Si–CH₃ and 1.4 OH per nm²", "Selective deposition: Ru(EtCp)₂ [bis(ethylcyclopentadienyl)ruthenium], after each inhibitor, on two surfaces. The first is bare cubic TaN(100), distorted, and the second is methylated amorphous SiO₂ (a model of SiOCH), with 2.8 Si–CH₃ and 1.4 OH per nm²"], "method": "Plane-wave PAW DFT, on periodic slabs. Learned potentials quenched any glass and proposed the poses and paths, and r²SCAN+rVV10 refined the lowest, so it gives the structures, bond lengths and charges. The other functionals' energies are single points on those structures, with hybrids only where the slab has a gap. A lower pose or path may exist, and only a few sorts of first reaction were searched. On a layer those were up to three sorts at what is left of the surface, and one attack on the inhibitor.", "known_errors": "Such calculations failed our test of whether they predict a measured selectivity. A kinetic rule, which we fixed beforehand, turned their energies into a call of growth on one surface, on the other, or with no selectivity. It was right for 22 of 50 published cases (44%), where always saying “no selectivity” is right for 25. Of the 25 selective cases it got 6 and had 3 backwards, and it called 9 of the other 25 selective. Where all the functionals agreed it was right for 19 of 38. On 24 further cases it got 11, as does that same guess. This tests the slabs, the energies and that rule together, and says nothing of any one energy's accuracy. The simpler comparisons of rates that are given here weren't tested themselves, and neither they nor the methods' agreement should be read as a forecast of whether or where a film grows. Each surface is one small, ideal patch, which is taken to stay as it is. A rate is that of the most reactive site that was found, however scarce, so a face with few such sites can seem as reactive as one with many. Steps, grain boundaries, dirt, later reactions, the precursor's decomposition in the gas and the growth of nuclei are left out, so a ratio of first steps' rates isn't a film's selectivity. This method's transition states missed our check against measurements: r²SCAN+rVV10 put 18 of 19, mostly of small molecules on silicon and metals, lower against the gas than experiments do, and was off by 0.38 eV on average (76% of their mean size, or 3.7 decades in a rate at 250 °C), and rev-vdW-DF2 by 0.30 eV (59%). A second check judged r²SCAN+rVV10's mean errors by pass marks that we fixed beforehand. Its measurements are mostly of small molecules, and its desorptions mostly of weakly bound ones, near 200 K. The 55 free-energy barriers to desorption from metals were 22% off, mostly too high, which passes, but is no better than guessing one value for all (rev-vdW-DF2 was 30% off, mostly too low, and misses). Without Au and Ag r²SCAN+rVV10's error is 32%, which would miss. The 31 on bare oxides and graphite were 18% off, which passes (rev-vdW-DF2 was 29% off, and misses). The 20 prefactors of desorption were 1.5 decades off, mostly too high, which only just passes, but is no better than guessing one value for all. The 16 free-energy barriers to a first reaction on metals were 26% off, mostly too low, which misses (rev-vdW-DF2 was 26% off, mostly too low, and misses). The 14 free-energy barriers to a layer's decomposition on metals were 51% off, mostly too high, which misses, and is no better than guessing one value for all (rev-vdW-DF2 was 50% off, and misses). The worst was four times too high, in a perfect layer that left its fragments no free site, and 3 more layers gave no value. The 10 chances that a precursor reacts at a collision were 4.2 decades off, too high in 8, which misses, and is no better than guessing one value for all (rev-vdW-DF2 was 4.0 decades off, too high in 8, and misses). About half of those references are our estimates from the dose that saturates a face, whereas the calculation is for its best site. The 12 chances that H₂ or CH₄ reacts at a collision with a metal were 1.6 decades off, too high in 12, which passes (rev-vdW-DF2 was 1.0 decades off, too high in 10, and passes). The 43 full layers' densities were 27% off, which misses. On metals the outcome was right for 42 of 43 molecules that react on heating, and 18 of 27 that leave whole, which misses. Another 5 of its slowest cases hadn't ended. No rate was checked for a precursor of Mo, Ru or Hf, on a native oxide, or for any precursor on a layer. The TaN(100) slab isn't in its lowest form. The values here count from the slab as it was prepared, unless they say otherwise. We didn't test whether a state has taken a lower form. Our TaN(100) has only three planes, which may be too few. The SiOCH slab may not be in its lowest form. ", "definitions": "Energies are electronic ones, in eV, with no zero-point term. A binding energy, a top and a reaction energy count from the surface and the molecule apart, and are negative where they lie lower. A reaction's top is its highest saddle, or what stands in for one, and its products may lie higher still. Its barrier is that top above the whole molecule's bound state, as it's given. No barrier was searched between that state and the gas or a path's start, so the desorption barrier is taken as the binding's size. A reaction's values are those of the site where its path was followed, and its product may lie lower at another. A table of the fastest reaction's rates takes each method's own fastest at each temperature. But on a layer each reaction's way in from the gas was followed too, and gives the top where it's the harder step. A layer's loss counts from the intact layer, with any co-reactant apart. It's that of one of the better-held molecules, so a weaker one may go sooner, and the last ones later. A method that has no value for it is given r²SCAN+rVV10's in the fates. Those and the uptakes are a freshly dosed layer's, before any co-reactant. A star marks what is bound to the surface, and ·H a molecule or ligand that has taken up a hydrogen.", "rates": {"about": "Rates are by transition-state theory, from each named method's energies on r²SCAN+rVV10's structures, with a value for each temperature. The spread is the range of the methods' logarithms. rev-vdW-DF2 and optB88-vdW are close kin, so their agreement shows little. Gases are ideal, with their translation, rigid rotation, symmetry number and spin. Calculated vibrations are r²SCAN+rVV10's harmonic ones, of the whole molecule and of the surface's light atoms that it engages. A small imaginary one counts as real, and any under 50 cm⁻¹ is raised to that. Estimated vibrations come from a rule of ours, which turns a gas's rigid motions into soft vibrations and is fitted to calculated ones, so their prefactors are only typical ones. On 919 calculated states, most of them outside that fit, it misses the free energy's thermal part by 12% on average (about 13-fold in a rate at 280 °C), and by far more with bulky ligands, so it's shifted to match a like calculated state where there is one. For a bulky precursor that is bonded or reacting on an insulator's layer, that shift instead comes from fits of ours to how tightly its structure is held, made on about 4,000 calculated states. With each face left out in turn, they miss those states' thermal part by 5% on average (about threefold in a rate at 250 °C). They're less sure in the most crowded states, and at a top that is no saddle. On a conductor's layer the same fits are used, and are less sure, since they were made on insulators. They're corrected there by half of their mean miss on the clean face, for that precursor or else for others. Every site is taken to cover 0.2 nm², to match the calculated one, to ignore its neighbours and to trap each molecule that strikes it while it's empty. Desorption follows from that by detailed balance. “At once” marks a constant over kT/h, about 10¹³ s⁻¹, where this theory fails and no spread is given. A reaction's rate is how fast an unreacted site is converted for good, if that were its only reaction. A product can fall back until its by-product leaves, or until a further step uses it up, which is assumed to take a second. Only the time that a site spends unreacted is counted, so a rate can exceed that step's. A reaction with no barrier, whose product lies below the bound molecule, is taken straight from the gas, with no wait as that molecule, so its rate is an upper limit. A layer's group that leaves as a molecule counts as lost only once it's in the gas. An H atom that splits off an arriving molecule on a metal is assumed not to return. The rate includes the wait for a molecule, so it can't exceed the collisions, and methods that all reach that limit may still differ on the barrier. Tunnelling, other conformers and a weakly bound molecule's free gliding are left out, so the spread isn't the whole error. These are single steps on an ideal face, and not rates of growth.", "celsius": [150, 250, 350], "pressures_Pa": {"precursor": 10, "inhibitor": 100, "co-reactant": 100}}, "surfaces": {"TaN(100)": {"is": "bare cubic TaN(100), distorted", "note": "Real cubic TaN has vacancies. This perfect, thin slab distorts, which lifts one top N in four and lowers the energy by about 0.17 eV for each top Ta. That pattern is this cell's, not a measured one, and an adsorbate can change it.", "work_function_eV": {"r²SCAN+rVV10": 3.34}}, "SiOCH": {"is": "methylated amorphous SiO₂ (a model of SiOCH), with 2.8 Si–CH₃ and 1.4 OH per nm²", "note": "This is one patch of 1.5 nm² of one glass, whose sites differ from each other and from other patches'. It has strained small rings, and hollows about 5 Å deep. Its methyls are all on top, where a real low-k film also has them inside, and often pores.", "slab's_band_edges_from_the_vacuum_eV": {"r²SCAN+rVV10": {"highest_filled": -7.73, "lowest_empty": -1.43}, "HSE06-D3(BJ)": {"highest_filled": -8.57, "lowest_empty": -1.24}}}}, "precursor_on_the_clean_surfaces": {"TaN(100)": {"doubts": ["Some of these results are doubtful; see the notes after them."], "whole_molecule": {"shortest_distances_Å": {"its H to the face's Ta": 2.38}, "bader_charge_of_the_bound_molecule_e": -0.04, "binding_energy_eV": {"r²SCAN+rVV10": -1.19, "rev-vdW-DF2": -0.9, "optB88-vdW": -1.09, "spread": "0.29 eV (24%)"}, "vibrations": "calculated", "desorption": {"log10_prefactor_per_second_at_250_C": 17.5, "log10_rate_constant_per_second": {"r²SCAN+rVV10": [4.3, 6.8, 8.5], "rev-vdW-DF2": [7.7, 9.6, 10.9], "optB88-vdW": [5.4, 7.8, 9.3], "spread": [3.4, 2.8, 2.4]}}}, "fastest_reaction_by_r²SCAN+rVV10_at_250_C": {"equation": "Ru(EtCp)₂ → Ru(EtCp)* + EtCp*", "doubts": ["Some of these results are doubtful; see the notes after them."], "sort": "scission of its Ru–EtCp bond", "lengths_at_its_top_Å": {"Ru–C, parting": 2.4}, "bader_charge_of_the_gas's_atoms_at_its_end_e": -1.03, "vibrations": "calculated", "log10_prefactor_per_second_at_250_C": 12.4, "notes_on_the_results": {"doubts": ["One of its bonds parts where no saddle was located, so its saddle is that of another stage.", "Its reaction energy is that of a lower form of the product, to which no way was calculated."]}}, "other_reactions": [{"equation": "Ru(EtCp)₂ → C₁₄H₁₇Ru* + H*, by C–H scission, on the face's metal atoms", "doubts": ["Some of these results are doubtful; see the notes after them."], "notes_on_the_results": {"doubts": ["Its reaction energy is that of a lower form of the product, to which no way was calculated."]}}, {"equation": "Ru(EtCp)₂ → C₁₄H₁₇Ru* + H*, by C–H scission, with the H going to the face's N", "notes_on_the_results": {"doubts": ["At 250 °C its product mostly falls back."]}}], "notes_on_the_results": {"doubts": ["The single point of the bound molecule has a force of 0.10 eV/Å, where the run that made its structure had 0.02. That run had no spin, and the single point has moments."]}}, "SiOCH": {"whole_molecule": {"shortest_distances_Å": {"its C to the face's H": 2.1}, "bader_charge_of_the_bound_molecule_e": 0.03, "binding_energy_eV": {"r²SCAN+rVV10": -0.84, "rev-vdW-DF2": -0.77, "optB88-vdW": -1.1, "HSE06-D3(BJ)": -0.97, "ωB97M-V": -0.9, "spread": "0.33 eV (39%)"}, "vibrations": "calculated", "desorption": {"log10_prefactor_per_second_at_250_C": 17.3, "log10_rate_constant_per_second": {"r²SCAN+rVV10": [8.6, 10.3, 11.4], "rev-vdW-DF2": [9.3, 10.9, 11.9], "optB88-vdW": [5.5, 7.8, 9.3], "HSE06-D3(BJ)": [7.0, 9.0, 10.3], "ωB97M-V": [7.8, 9.6, 10.8], "spread": [3.8, 3.1, 2.6]}}}, "fastest_reaction_by_r²SCAN+rVV10_at_250_C": {"equation": "O–H* + Ru(EtCp)₂ → O–Ru(EtCp)* + EtCpH", "doubts": ["Some of these results are doubtful; see the notes after them."], "sort": "exchange of its EtCp with the face's O–H", "lengths_at_its_top_Å": {"O–H, parting": 1.24, "H–C, forming": 1.35, "Ru–O, forming": 2.17}, "reaction_energy_with_the_by_product_in_the_gas_eV": {"r²SCAN+rVV10": 1.98, "rev-vdW-DF2": 1.89, "optB88-vdW": 1.57, "HSE06-D3(BJ)": 1.96, "ωB97M-V": 2.02, "spread": "0.45 eV (23%)"}, "desorption_barrier_of_the_by_product_eV": {"r²SCAN+rVV10": 1.73, "rev-vdW-DF2": 1.62, "optB88-vdW": 1.71, "HSE06-D3(BJ)": 1.57, "ωB97M-V": 1.57, "spread": "0.16 eV (9%)"}, "vibrations": "calculated", "log10_prefactor_per_second_at_250_C": 12.2, "notes_on_the_results": {"doubts": ["A stretch of its way has no located saddle, and a higher one may lie there."]}}}}, "inhibitor_on_the_clean_surfaces": {"TaN(100)": {"doubts": ["Some of these results are doubtful; see the notes after them."], "whole_molecule": {"shortest_distances_Å": {"its P to the face's N": 1.68, "its O to the face's Ta": 2.16}, "its_most_stretched_bond": "P–O, by 18%", "bader_charge_of_the_bound_molecule_e": -0.05, "binding_energy_eV": {"r²SCAN+rVV10": -2.79, "rev-vdW-DF2": -2.43, "optB88-vdW": -2.55, "spread": "0.36 eV (13%)"}, "vibrations": "calculated", "desorption": {"log10_rate_constant_per_second": {"r²SCAN+rVV10": [-11.5, -5.3, -1.2], "rev-vdW-DF2": [-7.2], "optB88-vdW": [-8.6, -3.0, 0.8]}}}, "fastest_reaction_by_r²SCAN+rVV10_at_250_C": {"equation": "BuPO₃H₂ → O₂P(OH)Bu* + H*, by O–H scission, with the H going to the face's N", "doubts": ["Some of these results are doubtful; see the notes after them."], "sort": "scission of its O–H bond at the face's N", "bader_charge_of_the_gas's_atoms_at_its_end_e": -0.42, "vibrations": "calculated", "notes_on_the_results": {"doubts": ["No barrier was found on the path to its product, so its rate is an upper limit.", "Its reaction energy is that of a lower form of the product, to which no way was calculated."]}}, "other_reactions": [{"equation": "BuPO₃H₂ → O₂P(OH)Bu* + H*, by O–H scission, on the face's metal atoms"}], "notes_on_the_results": {"doubts": ["The bound molecule's P has become five-fold, by a covalent bond to the face's N. The binding includes that addition, and no barrier to it was searched for.", "The single point of the bound molecule has a force of 0.17 eV/Å, where the run that made its structure had 0.02. That run had no spin, and the single point has moments."]}}, "SiOCH": {"whole_molecule": {"shortest_distances_Å": {"its O to the face's H": 1.67, "its H to the face's O": 1.85}, "bader_charge_of_the_bound_molecule_e": 0.0, "binding_energy_eV": {"r²SCAN+rVV10": -1.29, "rev-vdW-DF2": -1.19, "optB88-vdW": -1.42, "HSE06-D3(BJ)": -1.35, "ωB97M-V": -1.29, "spread": "0.23 eV (18%)"}, "vibrations": "calculated", "desorption": {"log10_prefactor_per_second_at_250_C": 19.5, "log10_rate_constant_per_second": {"r²SCAN+rVV10": [5.1, 7.9, 9.7], "rev-vdW-DF2": [6.4, 8.9, 10.6], "optB88-vdW": [3.6, 6.6, 8.7], "HSE06-D3(BJ)": [4.4, 7.3, 9.3], "ωB97M-V": [5.1, 7.9, 9.7], "spread": [2.8, 2.3, 1.9]}}}, "fastest_reaction_by_r²SCAN+rVV10_at_250_C": {"equation": "OH* + BuPO₃H₂ → O₂P(OH)Bu* + H₂O", "sort": "condensation of its O–H with the face's O–H group", "lengths_at_its_top_Å": {"O–H, parting": 1.62, "Si–O, parting": 2.16, "H–O, forming": 1.0, "Si–O, forming": 1.68}, "reaction_energy_with_the_by_product_in_the_gas_eV": {"r²SCAN+rVV10": -0.32, "rev-vdW-DF2": -0.29, "optB88-vdW": -0.45, "HSE06-D3(BJ)": -0.42, "ωB97M-V": -0.37, "spread": "0.16 eV (50%)"}, "the_same_with_the_product_settled_to_a_lower_form_which_the_rates_do_not_use_eV": {"r²SCAN+rVV10": -0.58, "rev-vdW-DF2": -0.48, "optB88-vdW": -0.74, "HSE06-D3(BJ)": -0.67, "ωB97M-V": -0.69, "spread": "0.26 eV (45%)"}, "desorption_barrier_of_the_by_product_eV": {"r²SCAN+rVV10": 0.53, "rev-vdW-DF2": 0.46, "optB88-vdW": 0.53, "HSE06-D3(BJ)": 0.48, "ωB97M-V": 0.5, "spread": "0.07 eV (13%)"}, "vibrations": "calculated", "log10_prefactor_per_second_at_250_C": 11.7}, "other_reactions": [{"equation": "BuPO₃H₂ → O₂P(OH)Bu* + H*, by O–H scission, opening one of the face's Si–O bonds", "notes_on_the_results": {"doubts": ["At 250 °C its product mostly falls back.", "A path with a saddle 0.29 eV lower was passed over, for its poorer product or its other stages."]}}]}}, "inhibitor_layers": {"TaN(100)": {"form": "a layer of PC₄H₁₀O₃ from BuPO₃H₂, held by O–Ta bonds (BuPO₃H₂ → PC₄H₁₀O₃* + ½ H₂)", "doubts": ["Some of these results are doubtful; see the notes after them."], "molecules_in_the_cell": 8, "molecules_per_nm2": 5.2, "height_Å": 8.1, "bonds_to_the_face": {"O–Ta": {"for_each_molecule": 2.0, "mean_Å": 2.13}}, "share_of_the_face_hidden_from_above": 1.0, "widest_opening_from_above_Å": 0.0, "widest_opening_with_one_missing_Å": 1.0, "energy_of_adding_the_first_eV": {"r²SCAN+rVV10": -4.09, "rev-vdW-DF2": -3.64, "optB88-vdW": -3.84, "spread": "0.45 eV (11%)"}, "loss_by_heat": {"equation": "C₄H₁₀O₃P* → C₄H₁₀O₂P* + O*", "doubts": ["An acid's layer on a metal may also decompose by C–H scission, which wasn't searched, and so may go far sooner than this.", "Some of these results are doubtful; see the notes after them."], "reaction_energy_eV": {"r²SCAN+rVV10": 1.21, "rev-vdW-DF2": 1.05, "optB88-vdW": 1.0, "spread": "0.21 eV (17%)"}, "vibrations": "calculated and estimated", "log10_rate_of_crossing_its_top_per_molecule_per_second": {"r²SCAN+rVV10": [-9.2, -4.8], "rev-vdW-DF2": [-7.5, -3.4, -0.7], "optB88-vdW": [-6.6, -2.7, -0.1]}, "notes_on_the_results": {"doubts": ["By r²SCAN+rVV10 at 250 °C its product mostly falls back, so its rate of crossing is an upper limit on its decomposing by this path.", "In C₄H₁₀O₃P* → C₄H₁₀O₂P* + O* nothing was followed to the gas. Its products were reached by no joined path, and may still lie far above their lowest places. So the molecule may decompose nearly as fast as it crosses that top."]}}, "loss_by_H₂": {"equation": "C₄H₁₀O₃P* + H₂ → BuPO₃H₂ + H*", "doubts": ["Its top is the highest structure on the lowest way through all that DFT's search calculated, and may be no true saddle.", "Some of these results are doubtful; see the notes after them."], "note": "In r²SCAN+rVV10 its top is crossed far faster than this, and the rate is set by the escape of what leaves.", "reaction_energy_with_the_by_product_adsorbed_eV": {"r²SCAN+rVV10": 1.09, "rev-vdW-DF2": 1.14, "optB88-vdW": 1.16, "spread": "0.07 eV (6%)"}, "reaction_energy_with_the_by_product_in_the_gas_eV": {"r²SCAN+rVV10": 3.58, "rev-vdW-DF2": 3.21, "optB88-vdW": 3.57, "spread": "0.37 eV (10%)"}, "vibrations": "calculated", "log10_rate_per_molecule_per_second": {"r²SCAN+rVV10": [-31.5, -23.2, -17.6], "rev-vdW-DF2": [-27.0, -19.6, -14.6], "optB88-vdW": [-31.3, -23.1, -17.5], "spread": [4.5, 3.6, 3.0]}, "notes_on_the_results": {"doubts": ["An approximate top stands in for its transition state, so its rate is rough.", "This is of H₂'s binding. No bound state of the whole molecule was found."]}}, "notes_on_the_results": {"doubts": ["The program warned of the clean slab (uncompensated moments).", "The single point of the cell with 4 molecules lies 0.06 eV below its relaxation's last energy, so the two are in unlike electronic states.", "The single point of the cell with 5 molecules lies 0.05 eV below its relaxation's last energy, so the two are in unlike electronic states.", "The program warned of the cell with 5 molecules (changed order).", "The program warned of the cell with 9 molecules (density in vacuum).", "The metal is weakly magnetic at some coverages and not at others, which may be the functional's or the k-mesh's doing."]}}, "SiOCH": {"form": "a layer of PC₄H₁₀O₃ from BuPO₃H₂, held by O–Si bonds, in place of some of the face's OH (BuPO₃H₂ + OH* → PC₄H₁₀O₃* + H₂O)", "doubts": ["Some of these results are doubtful; see the notes after them."], "molecules_in_the_cell": 1, "molecules_per_nm2": 0.7, "height_Å": 2.3, "bonds_to_the_face": {"O–Si": {"for_each_molecule": 1.0, "mean_Å": 1.64}}, "share_of_the_face_hidden_from_above": 0.27, "widest_opening_from_above_Å": 8.3, "face's_protons_left_in_the_cell": {"O–H": 1}, "energy_of_adding_the_first_eV": {"r²SCAN+rVV10": -0.58, "rev-vdW-DF2": -0.48, "optB88-vdW": -0.73, "HSE06-D3(BJ)": -0.67, "ωB97M-V": -0.69, "spread": "0.25 eV (43%)"}, "loss_by_H₂": {"equation": "C₄H₁₀O₃P* + H₂ → BuPO₃H₂ + H*", "reaction_energy_with_the_by_product_in_the_gas_eV": {"r²SCAN+rVV10": 1.68, "rev-vdW-DF2": 1.48, "optB88-vdW": 1.78, "HSE06-D3(BJ)": 1.64, "ωB97M-V": 1.73, "spread": "0.30 eV (18%)"}, "vibrations": "calculated", "log10_rate_per_molecule_per_second": {"r²SCAN+rVV10": [-16.1, -12.4, -9.9], "rev-vdW-DF2": [-15.3, -11.8, -9.4], "optB88-vdW": [-17.2, -13.3, -10.7], "HSE06-D3(BJ)": [-16.0, -12.4, -9.9], "ωB97M-V": [-18.9, -14.7, -11.9], "spread": [3.6, 2.9, 2.5]}}, "notes_on_the_results": {"doubts": ["The layer that we call full hides 27% of the face, not counting the face's own groups, and has an opening 8.3 Å wide. Molecules in another form might fill that."]}}}, "precursor_on_a_full_layer": {"TaN(100)": {"not_searched": ["The clean face's reaction Ru(EtCp)₂ → C₁₄H₁₇Ru* + H*, by C–H scission, with the H going to the face's N wasn't searched here."], "whole_molecule": {"shortest_distances_Å": {"its H to an inhibitor's H": 2.21}, "height_of_its_Ru_above_the_undisturbed_layer's_highest_heavy_atom_Å": 3.7, "bader_charge_of_the_bound_molecule_e": 0.01, "binding_energy_eV": {"r²SCAN+rVV10": -0.54, "rev-vdW-DF2": -0.46, "optB88-vdW": -0.75, "spread": "0.29 eV (54%)"}, "vibrations": "estimated", "desorption": {"log10_rate_constant_per_second": {"r²SCAN+rVV10": ["at once", "at once", "at once"], "rev-vdW-DF2": ["at once", "at once", "at once"], "optB88-vdW": [10.6, 12.1, 13.1]}}}}}, "precursor_on_a_layer_with_one_molecule_missing": {"TaN(100)": {"not_searched": ["The clean face's reaction Ru(EtCp)₂ → C₁₄H₁₇Ru* + H*, by C–H scission, with the H going to the face's N wasn't searched here."], "whole_molecule": {"shortest_distances_Å": {"its H to an inhibitor's H": 2.09}, "height_of_its_Ru_above_the_undisturbed_layer's_highest_heavy_atom_Å": 1.2, "bader_charge_of_the_bound_molecule_e": 0.01, "binding_energy_eV": {"r²SCAN+rVV10": -0.9, "rev-vdW-DF2": -0.76, "optB88-vdW": -1.12, "spread": "0.36 eV (40%)"}, "vibrations": "estimated", "desorption": {"log10_prefactor_per_second_at_250_C": 18.2, "log10_rate_constant_per_second": {"r²SCAN+rVV10": [8.9, 10.7, 11.9], "rev-vdW-DF2": [10.5, 12.0, 13.0], "optB88-vdW": [6.2, 8.6, 10.1], "spread": [4.3, 3.4, 2.9]}}}, "notes_on_the_results": {"doubts": ["The search met a form of the layer that lies 0.19 eV below the one that it was given, and its energies count from that."]}}, "SiOCH": "The cell holds one molecule, so this is the clean surface."}, "comparison": {"about": "These are calculated steps on ideal slabs, and no forecast of whether or where a film grows, even where the methods agree. A rule that we built on such steps called 22 of 50 published cases of selective deposition rightly (44%), where always saying “no selectivity” gets 25. What follows comes from the same states as the rates above. The precursor's uptake is how often an empty site gains it for at least a second. Where the bound molecule stays that long, every collision is assumed to count, less any that a calculated saddle before that state turns back. Otherwise it's the collisions times the chance of its likeliest reaction that leaves its central atom there. It has a range where a product can fall back or carry that atom off, or where the whole molecule, if it ignored its neighbours, would fill most sites but leaves within a second, as the further step that uses that state up takes a second or no time. Where r²SCAN+rVV10 has a by-product leave within that second, its calculated exit is the further step, and gives no range. By our own criterion the inhibitor stays where a lone molecule takes the layer's form within 100 s at 100 Pa, and then can't return to the gas within a second. A form that loses an H to a metal, or an acidic one to a bare metallic nitride's N or a metal's adsorbed O (whose hop to the metal is assumed), stays instead unless it's over 0.2 eV uphill in free energy, with that H adsorbed or gone as H₂ at 0.1 Pa, and always where we lack the H's energy. The layer is then taken to be complete, unless heat removes one of its molecules, or takes one over the top of a scission on a metal (other than a β hydrogen's), within a second, which may only thin it, and the precursor then has no rate. Nor has it where a form that wouldn't last crosses such a top, or loses one of two fragments other than H, sooner than it returns to the gas. Otherwise, where no form stays the surface is taken to be clean, though a few molecules may still break there, and where only another form does, whose layer wasn't calculated, the precursor has no rate. A layer is full by our own cut-off on what a further molecule gains, and a missing molecule's site is as it was before the inhibitor came. Further bonds, cross-links and reactions of a molecule's leftover ligands are left out, and only a few sorts of loss were searched. A form that has given off a by-product is assumed not to return, though on a hydroxylated oxide it might, by taking a neighbouring OH's proton.", "the_inhibitor's_fate": {"TaN(100)": {"note": "These leave out a possible way of decomposing, which wasn't searched.", "r²SCAN+rVV10": ["stays", "stays", "stays"], "rev-vdW-DF2": ["stays", "stays", "stays"], "optB88-vdW": ["stays", "stays", "stays"]}, "SiOCH": {"note": "These leave out its decomposition, which has no calculated rate.", "r²SCAN+rVV10": ["stays", "stays", "stays"], "rev-vdW-DF2": ["stays", "stays", "stays"], "optB88-vdW": ["stays", "stays", "stays"], "HSE06-D3(BJ)": ["stays", "stays", "stays"], "ωB97M-V": ["stays", "stays", "stays"]}}, "log10_of_the_precursor's_uptake_on_TaN(100)_over_that_on_SiOCH": {"without the inhibitor": {"r²SCAN+rVV10": ["16.7 to 20.6"], "rev-vdW-DF2": ["12.9 to 15.9", 11.8, 9.2], "optB88-vdW": ["11.7 to 15.4", 11.5, 8.9]}}, "at_250_C": {"the inhibitor": "By r²SCAN+rVV10, on TaN(100) the inhibitor stays, and on SiOCH it stays. On TaN(100) the layer may decompose far sooner than calculated, by a scission that wasn't searched. On SiOCH the layer that we call full hides only 27% of the face, not counting any groups of the face's own. On SiOCH no rate is given for the layer's loss by heat.", "without the inhibitor": "By r²SCAN+rVV10, on TaN(100) the precursor is taken up by reacting (Ru(EtCp)₂ → Ru(EtCp)* + EtCp*), at about 10^1 s⁻¹. On TaN(100) part of that reaction's way has no calculated top, so the rate may be too high. On SiOCH the precursor is taken up by reacting (O–H* + Ru(EtCp)₂ → O–Ru(EtCp)* + EtCpH), at under 10^-10 s⁻¹. On SiOCH part of that reaction's way has no calculated top, so the rate may be too high. Its calculated uptake is at least tenfold faster on TaN(100) by all 3 methods."}}, "run_times": {"about": "Measured hours of all the calculations that this pair draws on, most of which other records share. A card is a GPU.", "programs": ["dft", "dft", "PET-MAD-S 1.6.0", "dft-python", "simple-dftd3 1.7"], "r²SCAN+rVV10": {"core_hours": 9468.08, "card_hours": 0.04}, "rev-vdW-DF2": {"core_hours": 506.95}, "optB88-vdW": {"core_hours": 525.98}, "HSE06-D3(BJ)": {"core_hours": 1.66, "card_hours": 0.18}, "ωB97M-V": {"core_hours": 2.73, "card_hours": 0.38}, "searches, and other runs": {"core_hours": 1931.18, "card_hours": 0.24}}}